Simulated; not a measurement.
{"formula": "Sr6Ge2ON", "space_group": "P2_1/c", "property": "electric field gradients and quadrupole couplings", "method": {"name": "r²SCAN+rVV10", "program": "dft", "known_error": "In our tests on 74 crystals, 83 quadrupole couplings of various elements lay typically 10% from the measured ones, and within 25% four times in five, though small ones can be far off."}, "notes": ["The gradients are for atoms at rest. Vzz is the tensor's principal value of largest size. A coupling is the size of eQVzz/h, for the isotope's tabulated quadrupole moment Q (Stone, IAEA, INDC(NDS)-0833, 2021). A site's number counts its element's sites in the structure's order."], "caution": "Some of these results are doubtful; see the notes after them.", "structure": {"cell": {"a": 7.181, "b": 7.164, "c": 12.415, "beta": 125.34}, "sites": [["Sr", "4e", 0.209, 0.0017, 0.2516], ["Sr", "4e", 0.2624, 0.7379, 0.0216], ["Sr", "4e", 0.2842, 0.2406, 0.0217], ["Ge", "4e", 0.2518, 0.0062, 0.75], ["O", "2a", 0, 0, 0], ["N", "2d", 0.5, 0, 0.5]], "relaxed_in": "r²SCAN+rVV10", "starting_structure": "a calculated one from the Alexandria database"}, "values": {"sites": {"Sr1": {"Vzz_1e21_V_per_m2": -13.9, "asymmetry": 0.03, "isotope": "87Sr", "quadrupole_coupling_size_MHz": 103, "highest_NQR_line_MHz": 17.1}, "Sr2": {"Vzz_1e21_V_per_m2": -14.3, "asymmetry": 0.03, "isotope": "87Sr", "quadrupole_coupling_size_MHz": 105, "highest_NQR_line_MHz": 17.6}, "Sr3": {"Vzz_1e21_V_per_m2": -14.3, "asymmetry": 0.02, "isotope": "87Sr", "quadrupole_coupling_size_MHz": 105, "highest_NQR_line_MHz": 17.5}, "Ge": {"Vzz_1e21_V_per_m2": -1.3, "asymmetry": 0.34, "isotope": "73Ge", "quadrupole_coupling_size_MHz": 6.18, "highest_NQR_line_MHz": 1.02}, "O": {"Vzz_1e21_V_per_m2": -0.08, "asymmetry": 1.0, "isotope": "17O", "quadrupole_coupling_size_MHz": 0.048, "highest_NQR_line_MHz": 0.013}, "N": {"Vzz_1e21_V_per_m2": -0.09, "asymmetry": 0.38, "Vzz_axis": "at 39° to its shortest bond (to Sr)", "isotope": "14N", "quadrupole_coupling_size_MHz": 0.042, "highest_NQR_line_MHz": 0.036}}}, "ground_state": {"method": "r²SCAN+rVV10", "program": "dft", "energy_above_hull_meV_per_atom": 4, "magnetic_order": "none"}, "notes_on_the_results": {"notes": ["At N, a coarser mesh of k-points changes the gradient by 13%.", "By Löwdin's projections, N's p orbital along the axis of Vzz holds 1.42 electrons, and the two across it 1.41 each on average. These counts move charge from anions to cations, so they compare only between sites with like neighbours, and to about 0.03 electron. In our tests an imbalance of under 0.2 electron followed the gradient poorly.", "At Sr1, Sr2, Sr3, Ge and O, a coarser mesh of k-points may change the gradient by up to a quarter, or by 0.04 × 10²¹ V/m² where it is small.", "Where the asymmetry is near 1, Vzz's sign and axis say little."]}, "run_times": {"this_property": ["r²SCAN+rVV10 single point with electric field gradients, 2 runs (20 atoms): 36 s (200 k-points) and 38 s (378 k-points) on 16 vCPUs (AMD EPYC).", "r²SCAN+rVV10 single point (20 atoms, 200 k-points): 48 s on 16 vCPUs (Intel Xeon).", "Together these used 33 vCPU-minutes."]}}